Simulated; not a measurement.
{"formula": "Pb2Ti3O8", "space_group": "C2/m", "property": "electronic permittivity and Born charges", "method": {"name": "HSE06 perturbation theory, with the ions held, on the structure from r²SCAN+rVV10", "program": "dft", "known_error": "In our tests of HSE06 on 19 crystals without moments, the electronic permittivity was typically 2% from the measured one, and at worst 35% too low."}, "notes": ["Those differ slightly, which adds to the error of any difference between the runs, and can by itself fail a check.", "The indices and the reflectance, at normal incidence, hold well below the gap and above the vibrations, and the polarisability is by Clausius and Mossotti's relation. A single permittivity is a mean over directions, and the single index and the reflectance follow from the mean electronic permittivity. The principal indices are listed lowest first, and the birefringence is their spread.", "Tensors have x along a and y in the plane of a and b, and a Born tensor is that of the atom at its site's listed position, with a row for each direction of the field. An element's sites are numbered in the structure's order.", "The structure's stability wasn't tested in HSE06.", "The values leave out spin–orbit coupling.", "The remaining notes are on the crystal's structure and ground state.", "The gap in r²SCAN+rVV10 is typically 20 to 30% too narrow, by our tests."], "caution": "Some of these results are doubtful; see the notes after them.", "structure": {"cell": {"a": 12.214, "b": 5.999, "c": 5.133, "beta": 109.71}, "sites": [["Pb", "4i", 0.2933, 0, 0.8368], ["Ti", "2a", 0, 0, 0], ["Ti", "4h", 0, 0.2591, 0.5], ["O", "4i", 0.0874, 0, 0.3974], ["O", "4i", 0.4022, 0, 0.5365], ["O", "8j", 0.0905, 0.2273, 0.8908]], "relaxed_in": "r²SCAN+rVV10", "starting_structure": "a calculated one, made by putting other elements into a structure from the Materials Project or the Crystallography Open Database and relaxing it with the learned potential PET-OMat"}, "values": {"electronic_permittivity": 5.19, "refractive_index": 2.28, "principal_refractive_indices": [2.209, 2.304, 2.319], "birefringence": 0.11, "reflectance_below_the_gap": 0.152, "electronic_polarisability_Å3_per_formula_unit": 24.6, "electronic_permittivity_tensor": [[4.88, 0, -0.04], [0, 5.31, 0], [-0.04, 0, 5.38]], "born_charges_e": [{"site": "Pb", "mean": 3.35, "tensor": [[4.17, 0, 0.48], [0, 2.77, 0], [0.66, 0, 3.11]]}, {"site": "Ti1", "mean": 5.77, "tensor": [[4.91, 0, -2.19], [0, 5.95, 0], [-1.98, 0, 6.45]]}, {"site": "Ti2", "mean": 5.2, "tensor": [[3.19, 0, 0.18], [0, 6.5, 0], [-0.28, 0, 5.9]]}, {"site": "O1", "mean": -2.86, "tensor": [[-2.0, 0, 0.01], [0, -3.05, 0], [-0.07, 0, -3.54]]}, {"site": "O2", "mean": -2.7, "tensor": [[-2.99, 0, 0.89], [0, -3.5, 0], [1.16, 0, -1.61]]}, {"site": "O3", "mean": -2.93, "tensor": [[-2.41, -1.02, -0.23], [-1.07, -2.84, 0.01], [-0.24, -0.03, -3.54]]}]}, "ground_state": {"method": "r²SCAN+rVV10", "program": "dft", "energy_above_hull_meV_per_atom": 39, "magnetic_order": "none"}, "notes_on_the_results": {"notes": ["The field's k-mesh was a little too coarse. So HSE06's response is corrected by two thirds of the change that r²SCAN shows from that mesh to a converged one, since HSE06's electronic permittivity changed by about that share in our tests. Uncorrected, the mean electronic permittivity is 5.14.", "Light that passes straight through the layers has indices of 2.304 and 2.311, which differ by 0.006."]}, "run_times": {"this_property": ["HSE06 single point (13 atoms, 30 k-points): 13 s on 16 vCPUs (AMD EPYC).", "HSE06 DFPT permittivity and Born charges with their ground state (13 atoms, 30 k-points): 7.4 min on 16 vCPUs (AMD EPYC).", "r²SCAN DFPT permittivity and Born charges with their ground state (13 atoms, 30 k-points): 62 s on 16 vCPUs (AMD EPYC).", "r²SCAN DFPT permittivity and Born charges with their ground state (13 atoms, 84 k-points, further k-points of its own for the field's response): 13 s on 16 vCPUs (AMD EPYC).", "Together these used 2.4 vCPU-hours."]}}